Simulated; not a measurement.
{"formula": "AlAsO4", "space_group": "I-4", "property": "second-order optical susceptibility", "method": {"name": "r²SCAN perturbation theory to third order, for the electrons at low frequency with the ions held", "program": "The DFT code, with our own scripts for the figures over directions", "known_error": "In our tests on 17 crystals with gaps over 1.5 eV in r²SCAN, a main entry was typically 15% from the one measured with infrared light and at worst 3 times it, in NaNO₂, and small entries were far rougher."}, "notes": ["The response has local fields but no excitons, and keeps r²SCAN's own gap, which is about 5.4 eV on its k-mesh, though a mesh can miss the band edges.", "d is half of χ⁽²⁾, in Voigt's notation with x, y and z along a, b and c. Symmetry, and Kleinman's at low frequency, gives the entries that aren't listed, and all change sign in the inverted crystal.", "A powder's d is Kurtz and Perry's root mean square over orientations, which ignores phase matching. The largest d is a size, without its sign.", "Miller's ratio is the powder's d over the cube of the mean linear susceptibility.", "The remaining notes are on the crystal's structure and ground state.", "A real form can lie above another if it is made at high pressure or temperature. DFT can also misrank two forms, as r²SCAN puts rutile above anatase, and hcp Co above bcc.", "The gap in r²SCAN is typically 20 to 30% too narrow, by our tests."], "caution": "The crystal's structure or ground state is in some doubt; see the notes after the results.", "values": {"powder_d_pm_per_V": 0.92, "largest_d_with_pump_and_harmonic_polarised_alike_pm_per_V": 1.26, "light_polarised_for_that_d": "at θ = 55° from z and φ = 35° from x", "d_pm_per_V": {"d14": 1.02, "d31": 0.38}, "refractive_indices_for_light_polarised": {"across c": 1.513, "along c": 1.52}, "miller_ratio_pm_per_V": 0.424}, "measured": ["Measured on AlAsO4 (P3121): refractive index 1.591 (at 589 nm, in the basal plane).", "Measured on AlAsO4 (alloy, P42/mnm): refractive index 1.95 (at 589 nm, along c).", "Measured on AlAsO4 (alarsite, P3121): refractive index 1.596 (at 589 nm, in the basal plane)."], "structure": {"cell": {"a": 5.088, "c": 7.556}, "sites": [["Al", "2a", 0, 0, 0], ["As", "2c", 0, 0.5, 0.25], ["O", "8g", 0.1268, 0.2587, 0.126]], "relaxed_in": "r²SCAN", "starting_structure": "a calculated one from the Materials Project"}, "ground_state": {"method": "r²SCAN", "program": "dft", "energy_above_hull_meV_per_atom": 13, "magnetic_order": "none"}, "notes_on_the_results": {"notes": ["The remaining notes are on the crystal's structure and ground state.", "The crystal lies 13 meV per atom above another structure of this formula, a measured one (COD 9008401) in space group P3_221."]}, "run_times": {"this_property": ["r²SCAN DFPT Raman tensors and χ⁽²⁾ with their ground state (6 atoms, 3×3×3 k-mesh, 5×5×5 k-mesh for the density and further k-points of its own for the field's response): 11 s on 16 vCPUs (AMD EPYC)."]}}